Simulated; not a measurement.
{"formula": "Sn5AsTe4", "space_group": "I4", "property": "optical response and colour of a metal", "method": {"name": "r²SCAN+rVV10", "program": "dft", "known_error": "In our tests on 21 metals, its reflectance near 633 nm missed the measured one by 4 percentage points in the median, but by 19 to 28 in copper, TiN and AuAl₂, and in an earlier test by 38 in VN."}, "notes": ["The spectrum is that of independent particles, without local fields or spin–orbit coupling. The free electrons' damping isn't calculated, but taken as 0.1 eV. The transitions between bands are smeared by 0.1 eV, and their lifetimes, which would smooth peaks and dips, are left out.", "A reflectance is a flat surface's at normal incidence, and the colour is that of its mirror reflection in daylight. They and ε are means over polarisations. The film is free-standing and has that mean ε, and the sunlight is AM1.5G. The sphere is far smaller than the wavelength, and a value for a range is a mean over photon energy. The dip is the lowest clear local minimum from 390 to 750 nm, and its place is only rough.", "The lowest plasmon is taken as the first energy at which ε₁ rises through zero with an ε₂ under 2, or under 5 if that zero is sharp. The strongest peak of energy loss can lie far higher. Over 8 eV ε₁ often grazes zero, so the plasmon can be many eV wide, and another zero could have counted. Its energy hasn't been tested against measurement."], "values": {"unscreened_plasma_energy_of_free_electrons_eV": 4.08, "least_unscreened_plasma_energy_over_polarisations_eV": 3.47, "polarisation_of_plasmon_and_onset": "across c", "lowest_plasmon_eV": 15.03, "interband_onset_eV": null, "reflectance_percent": {"450 nm": 70, "550 nm": 74, "633 nm": 76, "650 nm": 76}, "permittivity_at_633_nm": {"ε1": -23, "ε2": 51}, "dip_in_reflectance": {"wavelength_nm": 500, "reflectance_percent": 66}, "interband_ε2": {"0.5 eV": 5.9, "0.75 eV": 1.6, "1 eV": 5.3, "1.25 eV": 26, "1.5 eV": 65, "2 eV": 46, "3 eV": 16, "5 eV": 3.1}, "plasmonic_quality_−ε1/ε2_at_633_nm": 0.46, "colour_CIELAB": {"L*": 88, "a*": 3, "b*": 3, "C*": 4}, "sunlight_absorbed_by_an_opaque_piece_percent": 34, "daylight_through_a_10_nm_film_percent": 12, "width_of_hyperbolic_range_eV": 0.0, "absorption_of_a_small_sphere_in_water_um2_per_um3": {"400 to 700 nm": 8.4, "700 to 1350 nm": 1.2}, "mean_interband_ε2_from_800_to_2500_nm": 18}, "structure": {"cell": {"a": 9.792, "c": 6.248}, "sites": [["Sn", "2a", 0, 0, 0], ["Sn", "8c", 0.0955, 0.2787, 0.4648], ["As", "2a", 0, 0, 0.4471], ["Te", "8c", 0.0956, 0.3016, 0.9515]], "relaxed_in": "r²SCAN+rVV10", "starting_structure": "a calculated one from the Alexandria database"}, "ground_state": {"method": "r²SCAN+rVV10", "program": "dft", "energy_above_hull_meV_per_atom": 26, "magnetic_order": "none"}, "notes_on_the_results": {"notes": ["The free electrons' plasma energy is 4.08 eV (4.3 across c and 3.5 along c). The plasmon is given for light polarised across c, where the crystal conducts best. That polarisation's ε₁ first rises through zero at 0.73 eV, but with an ε₂ of 6.4 that is too damped to count as a plasmon. The lowest zero that is sharp, or has little loss, is the plasmon at 15.03 eV.", "Up to 8 eV, the mean ε₂ of the transitions between bands has local peaks of 84 at 1.7 eV and 5.0 at 5.7 eV. For light polarised across c, the ε₂ of the transitions between bands is already over 1 at 0.3 eV, the lowest energy that is looked at, so no onset is given. A clear window, in which it stays under 1 just above the plasmon, is looked for only where the plasmon lies under 5 eV.", "At 633 nm, depending on the polarisation, it reflects 79% across c and 71% along c, a contrast of 8 points.", "Between 0.5 and 5 eV, a small sphere of it in water absorbs with its most prominent peak at 4.88 eV, where its cross-section for each volume is 167 μm² per μm³ and ε is −3.1 + 3.0i for the polarisation that absorbs most. The sphere's plasmon needs ε₁ near −3.5 and a small ε₂.", "From 1.71 eV to 1.91 eV, ε₁ is negative for one polarisation and positive for another, and that is the widest of several such stretches. But to count as hyperbolic it has to be larger in size than ε₂ in both, and no such range is 0.05 eV wide. Within that stretch it comes nearest at 1.78 eV, where ε is −22 + 84i across c and 14 + 62i along c."]}, "run_times": {"this_property": ["r²SCAN+rVV10 single point with independent-particle optics (10 atoms, 256 k-points, 128-point k-mesh for the optics, 156 bands, k·p interpolation between the k-points): 49 s on 16 vCPUs (Intel Xeon)."]}}